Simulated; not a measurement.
{"formula": "SrAgAs", "space_group": "I4_1md", "property": "relaxed structure and formation energy", "method": {"name": "r²SCAN+rVV10", "program": "dft"}, "notes": ["A learned potential took the relaxation's first steps, and DFT finished it. No distortion of lower symmetry was looked for, except any that an order of spins or orbitals brings, so the crystal may be unstable against one.", "The hull is built from a list of measured and predicted phases of these elements, in the same method. Most of those were relaxed by a learned potential and then loosely by DFT, which in a few left the potential's cell as it was.", "In our tests the cohesive energies of 22 transition metals missed by 0.4 eV per atom on average, and a compound carries its elements' errors in proportion.", "The formation energy is relative to fcc Sr (ferromagnetic in r²SCAN+rVV10, unlike the real metal; the moments lower that metal by about 8 meV per Sr atom), fcc Ag and grey As."], "caution": "Some of these results are doubtful; see the notes after them.", "structure": {"cell": {"a": 4.39, "c": 15.626}, "sites": [["Sr", "4a", 0, 0, 0], ["Ag", "4a", 0, 0, 0.4163], ["As", "4a", 0, 0, 0.5816]], "relaxed_in": "r²SCAN+rVV10", "before_relaxation": {"source": "a calculated one from the Alexandria database", "space_group": "I4_1md", "cell": {"a": 4.454, "c": 15.824}, "sites": [["Sr", "4a", 0, 0, 0], ["Ag", "4a", 0, 0, 0.4159], ["As", "4a", 0, 0, 0.5813]]}}, "values": {"formation_energy_eV_per_atom": -0.848, "energy_above_hull_meV_per_atom": 75, "cohesive_energy_eV_per_atom": 3.57, "band_gap_eV": 0.0, "states_at_fermi_level_per_eV_per_atom": 0.03, "unenhanced_sommerfeld_coefficient_mJ_per_K2_per_mol_of_atoms": 0.07, "density_g_per_cm3": 5.96, "volume_Å3_per_atom": 25.1, "magnetic_order": "none", "dimensions_of_bonding": 3, "is_polar": true, "nearest_neighbours_Å": {"Ag–As": 2.56, "Sr–As": 3.36}, "neighbours": {"Sr": "6 As (4 at 3.36 and 2 at 3.43 Å) and 6 Ag (4 at 3.37 and 2 at 3.40 Å) [SrAs₆ trigonal prism]", "Ag": "3 As (2 at 2.56 and 1 at 2.58 Å) [AgAs₃ trigonal plane]", "As": "3 Ag (2 at 2.56 and 1 at 2.58 Å) and 6 Sr (4 at 3.36 and 2 at 3.43 Å)"}, "lowest_mixture_of_other_formulas": [{"formula": "SrAs", "space_group": "P-62m", "share_of_atoms": 0.667, "formation_energy_eV_per_atom": -1.297, "structure_is_from": "the Materials Project"}, {"formula": "Ag", "share_of_atoms": 0.333}], "energy_above_that_mixture_meV_per_atom": 17}, "measured": ["Measured on SrAgAs (P63/mmc): volume 24.55 Å³/atom (diffraction)."], "notes_on_the_results": {"notes": ["The states at the Fermi level are averaged over about 0.1 eV. Its bands overlap so little that this average may be what gives it most of them, so they and the Sommerfeld coefficient are only rough.", "Through its 6 As, Sr shares faces with 2 Sr, edges with 6 Sr and 6 Ag, and corners with 12 Sr (Sr–As–Sr 135°) and 6 Ag. Through its 3 As, Ag shares edges with 6 Sr, and corners with 6 Sr and 6 Ag (Ag–As–Ag 118 to 121°).", "The crystal lies 75 meV per atom above another structure of this formula, a measured one (COD 7209311) in space group P6_3/mmc. That structure has a formation energy of −0.923 eV per atom and 24.3 Å³ per atom, and is listed with 6 atoms in its primitive cell. On its own mesh of k-points, that structure's gap is 0.2 eV in r²SCAN+rVV10 (a full calculation, which looks between those k-points, may find it up to 1 eV narrower, or closed).", "No lower state came from starting with parallel spins.", "Any gap is under 0.05 eV, as the valence and conduction bands touch or nearly do.", "Its bands, in r²SCAN+rVV10, touch or overlap only slightly, and that functional can close a real gap."], "on_the_method": {"known_error": "On compounds with a large volume per atom in our tests, it missed measured formation enthalpies by 0.06 eV per atom and volumes by 1.7% on average. Its competing phases and elements may have used any of our builds. Put on one zero, their energies agreed within 0.13 meV per atom in nine of ten, but about one magnetic run in fifty ended in another state."}}, "run_times": {"relaxation_and_ground_state": ["The learned potential PET-MAD, first guess at the structure, which DFT may not use (6 atoms): 13 s on 4 vCPUs (AMD EPYC).", "r²SCAN+rVV10 single point, 5 runs (6 atoms): from 4 s (243 k-points, light settings) to 16 s (243 k-points, spin-polarised, light settings) on 4 vCPUs, summing to 46 s.", "r²SCAN+rVV10 relaxation (6 atoms, 243 k-points, 5 steps): 12 s on 4 vCPUs (AMD EPYC).", "r²SCAN+rVV10 single point with band energies, 2 runs (6 atoms, 400 k-points): 18 s (bands at 173 k-points) and 21 s (bands at 546 k-points) on 16 vCPUs (Intel Xeon).", "r²SCAN+rVV10 single point with band energies, 2 runs (6 atoms, 400 k-points, bands at 10 k-points): 22 s each on 4 vCPUs (Intel Xeon).", "Together these used 18 vCPU-minutes."]}}